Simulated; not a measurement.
{"step": "N(CH3)2* → CH3NCH2* + H*", "face": "NiAl(100)", "about": "Part of a network of reactions for the thermal atomic layer deposition of NiAl on itself. The slab was cut from the crystal at rev-vdW-DF2's lattice (a = 2.881 Å), and is 8.6 Å thick, with its lowest 57% of atoms held and Al outermost. In rev-vdW-DF2 its surface energy is 26% above that of the lowest face that was tried, (110), at chemical potentials midway between those of the film's equilibria with its two neighbouring solids. In rev-vdW-DF2's tests of this slab with Cl, CO and an adatom, a finer k-mesh than the energies' moved an energy of adsorption by up to 0.02 eV (1.4%), a wider cell (where the site was the same) by 0.007 eV (0.4%), and more held layers by 0.03 eV (1.9%), where the percentages are of those energies' mean size.", "method": "Plane-wave PAW DFT in our DFT code. rev-vdW-DF2 made the structures and vibrations, from starts that learned potentials proposed, and r²SCAN+rVV10, optB88-vdW and RPBE are single points on those structures. optB88-vdW is close kin to rev-vdW-DF2, so their agreement shows little, and RPBE has no dispersion, so it binds large fragments too weakly. A star marks what is adsorbed. Each fragment is alone in its cell on a clean face, where a film that grows is crowded and rough. Energies are electronic, with no zero-point energy unless they say so. The slab is Al48Ni36, with its lowest 48 atoms held, in a cell of 1.00 nm² by 25 Å, with a dipole correction. Its k-mesh is 2×2 shifted for structures and 3×3 shifted for energies, which are extrapolated from a Gaussian smearing of 0.2 eV. Each energy had a search for lower electronic states. rev-vdW-DF2's also tested for a magnet, and the other methods have spin only where it found one. Wavenumbers are with the slab held still, so by the reduced mass the stretch of a bond to one of its atoms is too low, by up to about half where that atom is much the lighter. Reactants and products are each at their lowest found, and apart, from runs that aren't among those timed here. Atoms count as bonded within 1.22 times the sum of their covalent radii plus 0.1 Å, and hollows of different stacking aren't told apart.", "search": "The learned potential PET-MAD began 18 scans and 40 guesses with the bonds half made, and refined the lowest, which it also tried at 24 other places. Another learned potential climbed from 32 copies of the lowest tops. DFT tried 2 of the lowest paths, and a lower one may exist. Moves between sites and conformers are taken to be faster than the step. One calculator jumped between all these structures, which is the likely cause of any warning on its trajectory's energy.", "known_errors": ["Against 15 barriers of small molecules on Ru, Rh, Ir and NiAl, derived from measurements (three are those of functionals that match molecular beams, one of them RPBE), the mean absolute error was 0.41 eV (46% of the mean size) in rev-vdW-DF2, 0.50 (55%) in r²SCAN+rVV10, 0.35 (39%) in optB88-vdW and 0.16 (18%) in RPBE. On average rev-vdW-DF2 put the 7 from the gas 0.56 eV (77%) too low, the 5 splittings on the surface 0.29 eV (31%) too low and the 3 recombinations 0.28 eV (22%) too high. In rev-vdW-DF2, 29 differences between them of over 0.2 eV (0.87 on average) were 58% off, and 86% had the right sign. So rev-vdW-DF2 missed our pass mark (0.2 eV and 25%, with differences under 50% off and 85% right in sign). RPBE met it. Trends between faces are barely tested. No measured case had a halogen, a precursor or a large ligand, or was on Mo or a silicide.", "A random 162 steps were searched again on PET-MAD alone, about three times as hard and from another seed. In rev-vdW-DF2 its top was over 0.1 eV lower (about 14% of a typical barrier) in 24, and that much higher in 11. Only 10 of the lower ones were converged saddles that lead to the products, and those were at most 0.5 eV lower.", "As a test of the program alone, VASP made r²SCAN+rVV10 single points on the same structures for 1099 steps of smaller fragments without spin. Its barriers differed from our DFT code's by a mean 0.004 eV (0.6% of their mean size), and by at most 0.03."], "outcome": "The top is a saddle that was converged on DFT's forces, with a negative curvature along its mode. DFT relaxations from its two sides gave the structures before and after it. Those could stop at 0.05 eV/Å, so either may be a shelf and no true minimum.", "top_above_the_reactants_eV": {"rev-vdW-DF2": 0.85, "r²SCAN+rVV10": 0.9, "optB88-vdW": 0.83, "RPBE": 0.82, "range": "0.08 eV, 9% of their mean size (0.07 eV without RPBE)"}, "reaction_energy_eV": {"rev-vdW-DF2": -0.5, "r²SCAN+rVV10": -0.53, "optB88-vdW": -0.57, "RPBE": -0.38, "range": "0.19 eV, 38% of their mean size (0.07 eV without RPBE)", "signs": "agree"}, "rates": {"about": "By transition-state theory, at kT/h over the highest in free energy of the top and the two sides, with no tunnelling, diffusion or count of equivalent paths. Where two fragments meet, a constant is per site, and is to be multiplied by both coverages. The adsorbate's atoms vibrate harmonically on a rigid slab, with imaginary modes and those under 50 cm⁻¹ raised to that, which understates the entropy of what is loosely bound.", "°C": [200, 300, 400], "forward": {"rev-vdW-DF2_zero_point_change_to_the_top_eV": -0.15, "rev-vdW-DF2_prefactor_over_the_top_at_300_°C_per_s": "1.3e+13", "log10_rate_constant_per_s": {"rev-vdW-DF2": [5.6, 7.0, 7.9], "r²SCAN+rVV10": [5.0, 6.5, 7.5], "optB88-vdW": [5.8, 7.1, 8.1], "RPBE": [5.9, 7.2, 8.1], "range": [0.9, 0.7, 0.6], "range_without_RPBE": [0.8, 0.6, 0.6]}}, "backward": {"rev-vdW-DF2_zero_point_change_to_the_top_eV": 0.0, "rev-vdW-DF2_prefactor_over_the_top_at_300_°C_per_s": "2.8e+13", "log10_rate_constant_per_s": {"rev-vdW-DF2": [-0.9, 1.6, 3.4], "r²SCAN+rVV10": [-1.9, 0.8, 2.7], "optB88-vdW": [-1.5, 1.2, 3.0], "RPBE": [0.5, 2.8, 4.4], "range": [2.4, 2.0, 1.7], "range_without_RPBE": [1.0, 0.8, 0.7]}}}, "in_rev-vdW-DF2": {"apart": {"N(CH3)2*": "N to 2 Al", "CH3NCH2*": "C to 1 Al; N to 2 Al", "H*": "H to 1 Al"}, "along_the_path": {"before": {"eV_against_the_top_on_the_structures_mesh": -0.86, "parting_C6–H9_Å": 1.1, "bonded": "N to 2 Al"}, "top": {"eV_against_the_top_on_the_structures_mesh": 0.0, "parting_C6–H9_Å": 1.85, "bonded": "N to 1 Al; H to 1 Al"}, "after": {"eV_against_the_top_on_the_structures_mesh": -0.07, "parting_C6–H9_Å": 2.68, "bonded": "N to 1 Al; H to 1 Al"}}, "at_the_top": {"bonds_to_the_slab_Å": {"N5–Al(s)": [1.97], "H9–Al(s)": [1.69]}, "own_bonds_Å": {"C1–H2": 1.1, "C1–H3": 1.1, "C1–H4": 1.1, "C1–N5": 1.47, "N5–C6": 1.31, "C6–H7": 1.09, "C6–H8": 1.1}, "bader_charge_e": -0.94, "bader_charges_e": {"C1": 0.3, "H2": 0.01, "H3": 0.02, "H4": 0.01, "N5": -1.38, "C6": 0.57, "H7": 0.05, "H8": 0.05, "H9": -0.59}, "work_function_eV": {"clean": 4.22, "with_it": 3.54}, "largest_move_of_a_slab_atom_Å": 0.15, "wavenumbers_cm-1": "289i 89 112 116 179 233 297 412 520 629 801 937 1030 1076 1089 1220 1333 1389 1429 1430 1441 1537 2902 2972 2976 3008 3078", "structure_Å": "C1 0.00 0.00 2.88; H2 -0.29 0.08 3.94; H3 -0.26 -1.00 2.52; H4 1.09 0.12 2.80; N5 -0.70 1.01 2.08; C6 -0.74 2.22 2.59; H7 -1.40 2.97 2.14; H8 -0.38 2.41 3.61; H9 0.61 3.21 1.79; Al(s) -0.93 0.86 0.14; Al(s) 0.73 3.36 0.12"}}, "run_times": ["a search for a fragment's poses with the learned potential PET-MAD (93 atoms): 571 s on 16 vCPUs (AMD EPYC).", "a search for a step's saddles with the learned potential PET-MAD (93 atoms): 974 s on 16 vCPUs (AMD EPYC).", "rev-vdW-DF2 search for a saddle and its ends in our DFT code, with the learned potential PET-MAD choosing the steps (93 atoms): 749 s on 16 vCPUs (AMD EPYC).", "rev-vdW-DF2 relaxation of a slab in our DFT code (84 atoms): 53 s on 16 vCPUs (Intel Xeon).", "rev-vdW-DF2 single point on a slab in our DFT code, with a search for lower electronic states, 3 runs (84 to 93 atoms): 25 to 516 s each on 16 vCPUs (AMD EPYC, Intel Xeon).", "r²SCAN+rVV10 single point on a slab in our DFT code, with a search for lower electronic states, 2 runs (84 to 93 atoms): 119 to 214 s each on 16 vCPUs (AMD EPYC, Intel Xeon).", "optB88-vdW single point on a slab in our DFT code, with a search for lower electronic states, 2 runs (84 to 93 atoms): 37 to 59 s each on 16 vCPUs (AMD EPYC).", "RPBE single point on a slab in our DFT code, with a search for lower electronic states, 2 runs (84 to 93 atoms): 58 to 63 s each on 16 vCPUs (Intel Xeon).", "searches for saddles and their ends with a learned potential, and not DFT (93 atoms): 7 s on one shared H100.", "rev-vdW-DF2 force constants of an adsorbate by finite differences in our DFT code, 2 runs (93 atoms): 320 to 477 s each on 16 vCPUs (AMD EPYC)."]}